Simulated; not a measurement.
{"property": "formation energy and charge levels of a defect in a 2D semiconductor or insulator", "host": "monolayer h-BN (honeycomb)", "formula": "BN", "defect": "Sn on a site of B beside O on a site of N", "symbol": "Sn_B–O_N", "series": ["Atoms on a site of B, beside O on a site of N, in monolayer h-BN, with what is put in changing", "Monolayers with Sn on the site of a cation beside O on the site of an anion, with the host changing"], "method": "Plane-wave PAW DFT in our DFT code, on a free-standing monolayer that repeats only in its plane, with no symmetry and no vibrations. r²SCAN+rVV10 made 82 rough relaxations in a cell of 50 sites at one k-point, from different sites, remade bonds, random moves and net spins, and from the lowest neutral shapes among 120 relaxations in the learned potential PET-MAD and in another. r²SCAN+rVV10 relaxed the lowest few at each charge in the main cell of 162 sites at Γ, and HSE06, which has no dispersion here, relaxed the lowest few of those, and each charge's shape at the next. r²SCAN+rVV10 also tried HSE06's lowest. rev-vdW-DF2 relaxed only r²SCAN+rVV10's lowest, or failing that HSE06's. Each of these three functionals has its own lattice, which is held. Forces were brought under 0.025 eV/Å. The charges from −2 to +2 were tried. The screened hybrid is a single point on HSE06's structure. It is r²SCAN with a share of exact exchange that follows the sheet's calculated screening, from 18% at short range to 100% at long range. Spin–orbit coupling is only in the values that name it, which are single points with any moment along the normal. Each listed charge's lowest state in the main cell was tested by our DFT code's search for lower electronic states. A charged cell is corrected to a lone defect by our own form of the dielectric-slab correction (after Komsa and others, Phys. Rev. X 4, 031044), with r²SCAN+rVV10's static polarisabilities and the far atoms' potentials.", "lab_check_and_known_error": "This kind missed its lab check for levels, sites and ionisation energies, and passed it for the type of doping. The levels were measured by tunnelling in Mo and W dichalcogenides on substrates, while these sheets are free, and are themselves uncertain by 0.1 to 0.35 eV. With spin–orbit shifts added, HSE06's one-electron levels missed 21 measured depths by 0.30 eV on average (14% of the gap, against a mark of 10%), mostly by being shallower, and ordered 87% of clearly different pairs rightly. Its charge transition levels missed 12 by 0.29 eV (15%), the screened hybrid's by 0.27 (14%), and both ordered only 55% rightly. HSE06 had the measured type of doping in 24 of 26 cases, and the site, shape or spin in 10 of 14, some of them measured on thicker crystals, and two hosts' ionisation energies missed by 3% on average. Before doubtful measurements were set aside those were 25 of 29, 10 of 15 and, for three hosts, 6%. No formation energy was checked against a measurement. In r²SCAN+rVV10, and mostly in Mo and W dichalcogenides, a cell about twice as large moved formation energies and levels by 0.02 eV on average (under 1% of the mean energy or gap), though a shallow carrier's can move by 0.2. In that functional VASP repeated 49 formation energies to 0.02 eV on average (0.7% of their mean size), and 99 levels to under 0.01 eV (0.3% of the gap). In 59 cases from across this kind, a search with three times the starts found an HSE06 state that was over 0.1 eV lower (4% of a typical gap) at 10 of 195 charges, by up to 0.85 eV, though at none in a Mo or W dichalcogenide.", "definitions": "A defect counts as named while its guests stay near their sites and no other atom leaves its own by most of a bond. Other defects of the same atoms, such as swaps, weren't searched in full. Charge transition levels are thermodynamic, between the lowest shapes and spins found at each charge, and include the weakly screened energy of charging a sheet in vacuum. Of the band gaps, only the screened hybrid's and G₀W₀'s have that energy too, so a level just beyond another method's edge (a negative depth) can be inside a free sheet's gap. The screened hybrid's depths can be a few tenths of an eV too large, as its gap is mostly wider than G₀W₀'s and lacks spin–orbit coupling. A substrate or a dielectric would narrow the gap, and make donors and acceptors shallower. A carrier spreads over the cell if its mean weight on the outer half of the atoms is over 60% of that on all. A charge that is only such a carrier isn't counted, and a method that doesn't hold a charge has no value for its levels. A defect that is positive at mid-gap acts as a donor, and one that is negative as an acceptor, while a neutral one may still be a deep trap. There two charges are given where a level lies within 0.1 eV, and a neutral defect's spread carrier counts as given up. The screening length is 2π times the in-plane polarisability. One-electron levels are Kohn–Sham eigenvalues above that method's valence band, aligned by the far atoms with no charge correction. They're among the ten bands on either side of the last filled one, less those that spread over the cell. Without spin or spin–orbit coupling each holds two electrons. HSE06's solid reservoirs have r²SCAN+rVV10's cells, which are scaled to its own minimum unless they hold layers, chains or molecules. In a limit that is rich in one of the host's elements, the monolayer sets the other's, and no further compound is considered. A method in which the monolayer is unstable against its elements has no such limits. Heights count from the bent sheet, and nearest atoms are in Å from the defect's middle, with z along the normal. Moments are Hirshfeld's. A small v is a vacancy.", "notes": ["The bottom of this sheet's conduction band is a weakly bound state near the vacuum level, so depths from it are less sure.", "Sn_B–O_N(+1) bends or strains the whole cell, so its energy depends on the cell's size.", "Sn_B–O_N(-1) bends or strains the whole cell, so its energy depends on the cell's size.", "At the charge +2, HSE06 didn't hold a further hole at the defect.", "At the charge -2, HSE06 didn't hold a further electron at the defect."], "host_values": {"lattice_constants_Å": {"HSE06": [2.495], "r²SCAN+rVV10": [2.499], "rev-vdW-DF2": [2.509]}, "bonds_in_HSE06_Å": {"B–N": [1.44]}, "band_gap_eV": {"HSE06": 5.67, "screened hybrid": 7.72, "r²SCAN+rVV10": 5.21, "rev-vdW-DF2": 4.36, "r²SCAN+rVV10 with spin–orbit coupling": 5.21, "G₀W₀ from r²SCAN, on HSE06's structure": 7.34}, "valence_band_from_the_vacuum_eV": {"HSE06": -6.57, "screened hybrid": -7.85, "r²SCAN+rVV10": -6.04, "rev-vdW-DF2": -5.97, "r²SCAN+rVV10 with spin–orbit coupling": -6.04}, "static_screening_length_in_r²SCAN+rVV10_Å": 8.6, "formation_energy_eV_per_formula_unit": {"HSE06": -2.67, "r²SCAN+rVV10": -2.69, "rev-vdW-DF2": -2.55}}, "formation_energy_when_neutral_eV": {"caution": "Some of these results are doubtful; see the notes after them.", "from α-Sn, O₂ gas, α-B and N₂ gas": {"HSE06": 2.39, "r²SCAN+rVV10": 2.19, "rev-vdW-DF2": 2.01}, "on the two limits": "They are lower bounds, since a guest's own compounds with the host's elements may form first, which can raise them by several eV.", "B-rich, with Sn from α-Sn and O from O₂ gas": {"HSE06": -0.28, "r²SCAN+rVV10": -0.5, "rev-vdW-DF2": -0.54}, "N-rich, with Sn from α-Sn and O from O₂ gas": {"HSE06": -0.28, "r²SCAN+rVV10": -0.5, "rev-vdW-DF2": -0.54}, "notes_on_the_results": {"caution": ["The defect bends or strains the whole cell, so its energies depend on the cell's size, and a substrate would change them."]}}, "energy_to_part_it_into_its_two_neutral_defects_eV": {"HSE06": 5.29, "r²SCAN+rVV10": 5.11, "rev-vdW-DF2": 5.11}, "charge_with_the_Fermi_level_at_mid_gap": {"HSE06": "0", "screened hybrid": "0", "r²SCAN+rVV10": "0", "rev-vdW-DF2": "0"}, "charges_stable_within_the_gap": {"HSE06": [0, -1], "screened hybrid": [1, 0, -1]}, "charge_transition_levels": [{"transition": "(+1/0)", "from_the_vacuum_eV": {"HSE06": -6.96, "screened hybrid": -7.14, "r²SCAN+rVV10": -6.54, "r²SCAN+rVV10 with spin–orbit coupling": -6.54}, "above_the_valence_band_eV": {"HSE06": -0.39, "screened hybrid": 0.71, "r²SCAN+rVV10": -0.5, "r²SCAN+rVV10 with spin–orbit coupling": -0.5}, "below_the_conduction_band_eV": {"HSE06": 6.06, "screened hybrid": 7.01, "r²SCAN+rVV10": 5.71, "r²SCAN+rVV10 with spin–orbit coupling": 5.71}}, {"transition": "(0/-1)", "from_the_vacuum_eV": {"HSE06": -1.42, "screened hybrid": -1.48, "r²SCAN+rVV10": -1.48, "rev-vdW-DF2": -1.69, "r²SCAN+rVV10 with spin–orbit coupling": -1.48}, "above_the_valence_band_eV": {"HSE06": 5.15, "screened hybrid": 6.37, "r²SCAN+rVV10": 4.56, "rev-vdW-DF2": 4.28, "r²SCAN+rVV10 with spin–orbit coupling": 4.56}, "below_the_conduction_band_eV": {"HSE06": 0.52, "screened hybrid": 1.35, "r²SCAN+rVV10": 0.64, "rev-vdW-DF2": 0.08, "r²SCAN+rVV10 with spin–orbit coupling": 0.65}}], "agreement_of_the_methods": "HSE06, r²SCAN+rVV10 and rev-vdW-DF2 agree on the sign of the formation energy from the elements, and span 0.38 eV, or 16% of the largest. HSE06, screened hybrid, r²SCAN+rVV10 and rev-vdW-DF2 agree on its charge at mid-gap. From the vacuum, the 3 functionals' (+1/0) levels span 0.60 eV, or 11% of HSE06's gap. From the vacuum, the 4 functionals' (0/-1) levels span 0.27 eV, or 5% of HSE06's gap.", "states": [{"charge": 1, "method": "HSE06", "net_spin_μB": 1, "structure": "One Sn lies 1.70 Å along the normal from a site of B, with 2 N at 2.11 and 2.13 Å and 1 O at 2.28 Å. One O lies 0.27 Å along the normal and 0.18 Å sideways from a site of N, with 2 B at 1.42 Å and 1 Sn at 2.28 Å. The two sites are 1.44 Å apart. The sheet bends by 0.7 Å across the cell. The Sn and the O are 2.28 Å apart.", "largest_moments_μB": ["N 0.40", "N 0.27"], "Bader_charges_e": ["Sn +1.33", "O -1.61"], "one_electron_levels_in_the_gap_eV": {"HSE06": ["3.93: up, empty, 62% on Sn, 15% on B, 15% on N, 8% on O", "4.51: up, empty, 52% on Sn, 23% on N, 22% on B", "5.57: up, empty, 74% on B, 22% on N", "0.45: down, empty, 83% on N, 16% on B", "3.93: down, empty, 62% on Sn, 15% on B, 15% on N, 8% on O", "4.55: down, empty, 52% on Sn, 24% on N, 22% on B", "5.57: down, empty, 74% on B, 22% on N"], "r²SCAN+rVV10 with spin–orbit coupling": ["0.08: empty", "3.79 (×2): empty", "4.52 (×2): empty", "5.13 (×2): empty", "5.18 (×2): empty"]}, "charge_correction_eV": 0.91, "nearest_atoms": ["Sn 0.01 -0.54 2.30", "O -0.01 1.08 0.70", "B -1.25 1.69 0.44", "B 1.25 1.69 0.46", "N 1.34 -1.34 0.88", "N -1.36 -1.35 0.87", "N 1.24 3.09 0.24", "N -1.25 3.09 0.23", "N -2.46 0.91 0.45", "N 2.45 0.91 0.49", "B -2.51 -0.54 0.51", "B 2.50 -0.55 0.53", "B 1.26 -2.75 0.55", "B -1.27 -2.76 0.55", "B 0.00 3.82 0.18", "N 0.00 -3.45 0.52"]}, {"charge": 0, "method": "HSE06", "net_spin_μB": 0, "structure": "One Sn lies 1.60 Å along the normal and 0.05 Å sideways from a site of B, with 2 N at 2.07 Å and 1 O at 2.28 Å. One O lies 0.15 Å along the normal and 0.16 Å sideways from a site of N, with 2 B at 1.41 Å and 1 Sn at 2.28 Å. The two sites are 1.44 Å apart. The sheet bends by 0.8 Å across the cell. The Sn and the O are 2.28 Å apart.", "Bader_charges_e": ["Sn +1.26", "O -1.62"], "one_electron_levels_in_the_gap_eV": {"HSE06": ["0.20: filled, 85% on N, 14% on B", "0.27: filled, 54% on N, 34% on Sn, 10% on B", "4.94: empty, 57% on Sn, 19% on B, 17% on N, 8% on O", "5.66: empty, 38% on B, 31% on Sn, 28% on N"], "r²SCAN+rVV10 with spin–orbit coupling": ["0.20 (×2): filled", "0.26 (×2): filled", "4.23 (×2): empty", "4.97 (×2): empty"]}, "nearest_atoms": ["Sn 0.00 -0.50 2.28", "O 0.00 1.05 0.61", "B -1.26 1.66 0.43", "B 1.26 1.66 0.43", "N 1.41 -1.35 1.03", "N -1.41 -1.35 1.04", "N -1.25 3.07 0.21", "N 1.25 3.07 0.21", "N 2.47 0.89 0.50", "N -2.47 0.89 0.50", "B 2.52 -0.59 0.61", "B -2.52 -0.59 0.62", "B 1.29 -2.73 0.71", "B -1.29 -2.73 0.71", "B 0.00 3.79 0.16", "N 0.00 -3.44 0.71"]}, {"charge": -1, "method": "HSE06", "net_spin_μB": 1, "structure": "One Sn lies 1.87 Å along the normal and 0.07 Å sideways from a site of B, with 2 N at 2.15 Å. One O lies 0.29 Å along the normal and 0.11 Å sideways from a site of N, with 2 B at 1.38 Å. The two sites are 1.44 Å apart. The sheet bends by 0.7 Å across the cell. The Sn and the O are 2.94 Å apart.", "largest_moments_μB": ["Sn 0.75"], "Bader_charges_e": ["Sn +0.57", "O -1.65"], "one_electron_levels_in_the_gap_eV": {"HSE06": ["0.15: up, filled, 85% on N, 13% on B", "0.64: up, filled, 68% on N, 19% on Sn, 10% on B", "1.07: up, filled, 47% on N, 40% on Sn, 11% on B", "1.27: up, filled, 81% on N, 17% on B", "4.28: up, filled, 70% on Sn, 13% on N, 12% on B", "0.15: down, filled, 85% on N, 13% on B", "0.73: down, filled, 76% on N, 11% on B, 8% on Sn", "1.28: down, filled, 81% on N, 17% on B", "1.38: down, filled, 56% on Sn, 34% on N, 9% on B"], "r²SCAN+rVV10 with spin–orbit coupling": ["0.15 (×4): filled", "0.67: filled", "0.76: filled", "0.96: filled", "1.18: filled", "1.34 (×2): filled", "3.91: filled"]}, "charge_correction_eV": 0.97, "nearest_atoms": ["Sn 0.00 -0.56 2.46", "O 0.00 1.05 0.00", "B -1.22 1.67 0.15", "B 1.22 1.67 0.15", "N -1.40 -1.27 0.99", "N 1.40 -1.27 1.00", "N -1.25 3.12 0.11", "N 1.25 3.12 0.11", "N 2.46 0.94 0.29", "N -2.46 0.94 0.28", "B 2.49 -0.53 0.51", "B -2.49 -0.53 0.50", "B -1.28 -2.64 0.69", "B 1.28 -2.64 0.69", "B 0.00 3.83 0.08", "N 0.00 -3.37 0.68"]}], "run_times": ["r²SCAN+rVV10 single point in our DFT code (50 atoms): 9 s on 4 vCPUs (AMD EPYC).", "r²SCAN+rVV10 rough relaxations of the search, up to eight in turn, in our DFT code, 17 runs (50 atoms): 21 to 1,764 s each on 4 vCPUs (AMD EPYC 9755).", "relaxations with a learned potential, and not DFT (50 atoms): 11 s on one shared H100.", "relaxations with the learned potential PET-MAD, and not DFT (50 atoms): 195 s on 16 vCPUs (AMD EPYC).", "r²SCAN+rVV10 single point in our DFT code, 5 runs (162 atoms): 28 to 184 s each on 16 vCPUs (AMD EPYC, AMD EPYC 9755, Intel Xeon 6975P-C).", "r²SCAN+rVV10 relaxation in our DFT code, 7 runs (162 atoms): 211 to 732 s each on 16 vCPUs (AMD EPYC 9755, Intel Xeon 6975P-C).", "HSE06 single point in our DFT code (162 atoms): 16 s on one H200.", "HSE06 relaxation in our DFT code, 8 runs (162 atoms): 15 to 42 s each on one H100.", "HSE06 search for a lower electronic state in our DFT code, 3 runs (162 atoms): 29 to 35 s each on one H100.", "r²SCAN+rVV10 search for a lower electronic state in our DFT code, 3 runs (162 atoms): 178 to 345 s each on 16 vCPUs (AMD EPYC 9755, Intel Xeon 6975P-C).", "screened hybrid single point in our DFT code (162 atoms): 33 s on one H200.", "screened hybrid single point with a search for a lower electronic state in our DFT code, 3 runs (162 atoms): 42 to 105 s each on one H100.", "rev-vdW-DF2 single point in our DFT code (162 atoms): 27 s on 16 vCPUs (AMD EPYC).", "rev-vdW-DF2 relaxation with a search for a lower electronic state in our DFT code, 3 runs (162 atoms): 149 to 483 s each on 16 vCPUs (AMD EPYC 9755, Intel Xeon 6975P-C).", "r²SCAN+rVV10 spin–orbit single point in our DFT code (162 atoms): 14 s on one H200.", "r²SCAN+rVV10 spin–orbit single point with a search for a lower electronic state in our DFT code, 3 runs (162 atoms): 11 to 33 s each on one H100."]}